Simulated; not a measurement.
{"formula": "Li3TbSc2Se6", "space_group": "C2/m", "property": "Bader charges", "method": {"name": "r²SCAN, with Bader's analysis of the density", "program": "our DFT code", "known_error": "In our tests on ten compounds of lanthanides with 4f in the core, our DFT code's charge on the lanthanide was 0.03 to 0.08 e higher than VASP's, and no other element's differed by more."}, "notes": ["A Bader charge is not an oxidation state: in a salt it's usually smaller, and in an alloy it also counts how the atoms share the space.", "Our own script averages the atoms' charges, and gives any maximum of the density on a bond between two like atoms of a non-metal or metalloid to those atoms.", "The remaining notes are on the crystal's structure and ground state.", "Tb is calculated as trivalent, with its 4f electrons held in the core, so their moment and levels are left out. Its PAW file is pslibrary's, regenerated with an added f projector that was set by agreement with VASP.", "The gap in r²SCAN is typically 20 to 30% too narrow, by our tests."], "values": {"mean_charges_e": {"Li": 0.91, "Tb": 1.87, "Sc": 1.82, "Se": -1.37}, "mean_basin_volumes_Å3": {"Li": 4.0, "Tb": 16.3, "Sc": 10.8, "Se": 34.8}}, "structure": {"cell": {"a": 6.813, "b": 11.805, "c": 6.82, "beta": 109.45}, "sites": [["Li", "2a", 0, 0, 0], ["Li", "4g", 0, 0.3326, 0], ["Tb", "2d", 0, 0.5, 0.5], ["Sc", "4h", 0, 0.1668, 0.5], ["Se", "4i", 0.2353, 0, 0.7459], ["Se", "8j", 0.2453, 0.1733, 0.2559]], "relaxed_in": "r²SCAN", "starting_structure": "a calculated one from the Alexandria database"}, "ground_state": {"method": "r²SCAN", "program": "our DFT code", "energy_above_hull_meV_per_atom": 7, "magnetic_order_without_4f_moments": "none"}, "run_times": {"this_property": ["Our DFT code, r²SCAN single point with Bader charges (12 atoms, 180 k-points): 34 s on 4 vCPUs (Intel Xeon)."]}}